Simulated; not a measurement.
{"material": "amorphous Sc₂Zr₂O₇ on GaN", "family": "amorphous insulators on GaN and silicon carbide", "design": {"channel": "GaN", "host": "Sc", "guest": "Zr", "share": 0.5, "nitrogen": 0}, "what": "one cell of amorphous Sc₂Zr₂O₇", "formula": "Sc18Zr18O63", "method": "Quenched from the melt with the learned potential PET-MAD, which also gave the vibrations, and relaxed with its cell in r²SCAN (our DFT code). The gap with vibrations is from one snapshot, so its difference from the gap at rest is noisy. A gap is at Γ. It passes over one filled level for every 20 anions, and up to as many empty ones that are spread over fewer than ten atoms. The optical permittivity is from r²SCAN in VASP.", "check_against_measurements": {"summary": "Barriers for holes were compared with 18 photoemission values from three groups, mostly of simple oxides on GaN. A change of insulator within one group's values was 0.63 eV off, against 1.03 eV for predicting no change, but among the metal oxides alone it was hardly better than predicting no change. Barriers for electrons failed the same check (1.6 eV off, no better than no change), and oxynitrides, the interface's own dipole and the other properties are unchecked.", "properties": {"barrier for holes": {"bar": "missed, with an error in a change of 0.63 eV, where 0.5 was allowed and predicting no change gives 1.03", "least_change_taken_as_resolved": "0.65 eV"}}, "failed": {"barrier for electrons": "an error in a change of 1.63 eV, against a bar of 0.50 and 1.60 for predicting no change"}}, "known_limit": "Against 12 measured cases on GaN and SiC, ten of this method's conduction edges were within about 0.8 eV, as often high as low. MgO's was about 3 eV too low, and that of an oxide of Al and Ti 1.5 eV too high. So a change in the barrier for electrons between insulators was no better than predicting none.", "caveats": ["By our own rule, a cell is partly crystallised if its cations' strongest Bragg peak is over half a perfect crystal's. Glassy ones have 0.15 to 0.4 of it, and some lie between.", "The hybrid's gaps of these glasses can miss those of real films by about 2 eV either way. Silica's is 9.9 eV against a measured 8.9 (Afanas'ev and Stesmans, 2000), and MgO's barriers on GaN are 2.3 eV for holes and 0.1 for electrons, against a measured 1.2 and 2.8 (Supardan and colleagues, 2019)."], "quench_ps": 13.8, "partly_crystallised": false, "density_g_cm3": 4.469, "optical_permittivity_zz": 4.244, "gap_ev": {"r2scan": 4.29, "hse06": 5.436, "dielectric_dependent_pbe0": 6.063, "dielectric_dependent_pbe0_with_vibrations": 5.808}, "cations": {"Sc": {"anions_around": 5.889, "median_bond_angstrom": 2.126}, "Zr": {"anions_around": 6.167, "median_bond_angstrom": 2.107}}, "largest_force_left_ev_angstrom": 0.042, "structure_from_learned_potential": {"lattice_angstrom": [[10.844, 0.0, 0.0], [0.0, 10.844, 0.0], [0.0, 0.0, 10.844]], "sites_fractional": [["O", 0.2328, 0.318, 0.7703], ["Sc", 0.5432, 0.7742, 0.4989], ["Sc", 0.143, 0.552, 0.2916], ["Sc", 0.1583, 0.4781, 0.8404], ["O", 0.1037, 0.6098, 0.7202], ["O", 0.5758, 0.9165, 0.6355], ["O", 0.8236, 0.3473, 0.2641], ["Sc", 0.9449, 0.7515, 0.7355], ["Sc", 0.6935, 0.7998, 0.2506], ["Zr", 0.448, 0.5343, 0.2843], ["O", 0.219, 0.0574, 0.8939], ["O", 0.817, 0.6636, 0.3585], ["Sc", 0.1515, 0.0569, 0.0768], ["Zr", 0.392, 0.4484, 0.6001], ["O", 0.0757, 0.6704, 0.445], ["O", 0.0988, 0.9058, 0.3841], ["O", 0.8688, 0.8637, 0.5702], ["O", 0.8204, 0.4385, 0.0448], ["Zr", 0.1803, 0.2573, 0.592], ["O", 0.767, 0.9918, 0.0684], ["Zr", 0.3649, 0.9265, 0.9234], ["Sc", 0.2076, 0.0476, 0.3861], ["O", 0.5919, 0.15, 0.5628], ["O", 0.2742, 0.867, 0.089], ["O", 0.6424, 0.2207, 0.9406], ["Zr", 0.7039, 0.4948, 0.6202], ["O", 0.7525, 0.3859, 0.4852], ["Zr", 0.9179, 0.2409, 0.7581], ["O", 0.5041, 0.4906, 0.4593], ["Sc", 0.728, 0.0129, 0.5404], ["O", 0.3472, 0.9255, 0.7315], ["O", 0.7805, 0.1177, 0.7134], ["Zr", 0.9327, 0.8064, 0.4122], ["O", 0.3677, 0.7021, 0.5667], ["O", 0.81, 0.1418, 0.4089], ["O", 0.0515, 0.4191, 0.1723], ["O", 0.1134, 0.2239, 0.4064], ["Sc", 0.7942, 0.6173, 0.9594], ["O", 0.5498, 0.8998, 0.1611], ["O", 0.1965, 0.8173, 0.8706], ["O", 0.5611, 0.9439, 0.9012], ["O", 0.437, 0.6361, 0.1202], ["Zr", 0.1508, 0.9776, 0.7308], ["O", 0.4402, 0.7389, 0.8633], ["O", 0.7683, 0.6655, 0.1279], ["O", 0.9893, 0.4719, 0.3854], ["Sc", 0.1836, 0.2838, 0.2281], ["O", 0.3388, 0.5391, 0.7694], ["O", 0.0275, 0.9167, 0.0479], ["Sc", 0.401, 0.8112, 0.2198], ["O", 0.579, 0.4136, 0.2169], ["O", 0.4367, 0.3787, 0.9852], ["Zr", 0.6005, 0.8047, 0.7801], ["O", 0.9896, 0.3421, 0.5985], ["O", 0.6591, 0.8916, 0.4149], ["O", 0.6167, 0.539, 0.9381], ["O", 0.3539, 0.9075, 0.3888], ["O", 0.9948, 0.1573, 0.17], ["O", 0.2482, 0.1112, 0.2249], ["Sc", 0.8909, 0.9725, 0.9379], ["O", 0.2054, 0.4528, 0.5457], ["O", 0.244, 0.0688, 0.5708], ["O", 0.0022, 0.3796, 0.8713], ["O", 0.1724, 0.2543, 0.0362], ["O", 0.223, 0.5836, 0.9822], ["Zr", 0.8738, 0.5356, 0.2305], ["Zr", 0.1083, 0.744, 0.0269], ["Zr", 0.4169, 0.5658, 0.9517], ["Zr", 0.5911, 0.0562, 0.0611], ["O", 0.9817, 0.9209, 0.789], ["Sc", 0.3278, 0.2282, 0.9112], ["Zr", 0.9759, 0.3074, 0.043], ["O", 0.5367, 0.7042, 0.3247], ["Sc", 0.8346, 0.0778, 0.2275], ["O", 0.4087, 0.0889, 0.0222], ["Sc", 0.9262, 0.2944, 0.4177], ["O", 0.4508, 0.1615, 0.7746], ["Sc", 0.6661, 0.2899, 0.3463], ["O", 0.6561, 0.1682, 0.2004], ["O", 0.3646, 0.2711, 0.5528], ["Sc", 0.4295, 0.0669, 0.62], ["O", 0.7702, 0.3645, 0.7464], ["O", 0.0584, 0.1386, 0.6872], ["O", 0.2882, 0.6707, 0.3128], ["O", 0.6149, 0.6671, 0.6388], ["O", 0.9285, 0.1561, 0.9284], ["O", 0.8562, 0.9036, 0.2784], ["Zr", 0.6244, 0.2285, 0.7382], ["O", 0.146, 0.82, 0.6266], ["O", 0.5505, 0.3995, 0.6914], ["O", 0.0303, 0.6558, 0.1863], ["Zr", 0.6277, 0.378, 0.0359], ["Zr", 0.0284, 0.5263, 0.5662], ["Sc", 0.2792, 0.7194, 0.7344], ["O", 0.972, 0.6764, 0.9211], ["O", 0.7709, 0.7726, 0.8408], ["O", 0.8686, 0.5924, 0.6442], ["O", 0.2905, 0.428, 0.2715], ["Zr", 0.2336, 0.7805, 0.461]]}, "structure_after_r2scan": {"lattice_angstrom": [[10.865, 0.097, 0.118], [0.097, 10.614, 0.01], [0.118, 0.01, 11.148]], "sites_fractional": [["O", 0.2268, 0.3097, 0.7774], ["Sc", 0.5342, 0.788, 0.4852], ["Sc", 0.1392, 0.5595, 0.2848], ["Sc", 0.161, 0.4778, 0.8409], ["O", 0.1006, 0.606, 0.7229], ["O", 0.5808, 0.9215, 0.6282], ["O", 0.7968, 0.3828, 0.2927], ["Sc", 0.9503, 0.7335, 0.7583], ["Sc", 0.6992, 0.8015, 0.2494], ["Zr", 0.4378, 0.5279, 0.281], ["O", 0.2266, 0.053, 0.8859], ["O", 0.8234, 0.6742, 0.3529], ["Sc", 0.1958, 0.0474, 0.0784], ["Zr", 0.3967, 0.4515, 0.5955], ["O", 0.0787, 0.6708, 0.4409], ["O", 0.111, 0.9072, 0.3829], ["O", 0.8708, 0.8965, 0.5453], ["O", 0.8146, 0.4226, 0.0541], ["Zr", 0.1767, 0.2553, 0.5997], ["O", 0.771, 0.984, 0.0636], ["Zr", 0.3715, 0.9176, 0.9092], ["Sc", 0.2164, 0.0503, 0.3963], ["O", 0.5879, 0.1625, 0.5658], ["O", 0.2856, 0.8592, 0.0787], ["O", 0.6369, 0.2095, 0.9298], ["Zr", 0.716, 0.5085, 0.6367], ["O", 0.7505, 0.3869, 0.5102], ["Zr", 0.9159, 0.2498, 0.763], ["O", 0.5025, 0.4531, 0.4404], ["Sc", 0.7244, 0.0213, 0.5292], ["O", 0.3547, 0.914, 0.7243], ["O", 0.7829, 0.136, 0.7019], ["Zr", 0.9389, 0.8196, 0.4024], ["O", 0.3636, 0.6722, 0.5585], ["O", 0.7848, 0.157, 0.3977], ["O", 0.0424, 0.4353, 0.164], ["O", 0.1109, 0.218, 0.4177], ["Sc", 0.7868, 0.5981, 0.9642], ["O", 0.5546, 0.8986, 0.1604], ["O", 0.199, 0.8116, 0.8639], ["O", 0.5664, 0.9351, 0.8939], ["O", 0.4334, 0.6317, 0.1182], ["Zr", 0.1501, 0.9717, 0.7332], ["O", 0.4476, 0.729, 0.8528], ["O", 0.7681, 0.6631, 0.1265], ["O", 0.9999, 0.4639, 0.3835], ["Sc", 0.1617, 0.2811, 0.2385], ["O", 0.3398, 0.5315, 0.7722], ["O", 0.0509, 0.931, 0.0526], ["Sc", 0.4073, 0.8047, 0.2132], ["O", 0.5624, 0.4053, 0.2148], ["O", 0.4342, 0.3683, 0.9837], ["Zr", 0.6022, 0.7989, 0.765], ["O", 0.9857, 0.344, 0.6005], ["O", 0.6517, 0.9, 0.4056], ["O", 0.6142, 0.5269, 0.9533], ["O", 0.3679, 0.9, 0.4038], ["O", 0.9717, 0.1914, 0.1947], ["O", 0.25, 0.113, 0.2355], ["Sc", 0.9124, 0.9786, 0.9518], ["O", 0.2077, 0.4504, 0.5572], ["O", 0.2433, 0.0659, 0.5785], ["O", 0.0002, 0.3898, 0.8741], ["O", 0.1697, 0.2441, 0.0453], ["O", 0.2241, 0.5809, 0.9825], ["Zr", 0.873, 0.5396, 0.2292], ["Zr", 0.1149, 0.7428, 0.029], ["Zr", 0.4214, 0.5574, 0.9526], ["Zr", 0.5951, 0.0477, 0.0469], ["O", 0.9763, 0.9141, 0.7934], ["Sc", 0.3301, 0.2257, 0.9072], ["Zr", 0.9821, 0.3092, 0.04], ["O", 0.5368, 0.6978, 0.3218], ["Sc", 0.8196, 0.0926, 0.2236], ["O", 0.402, 0.0765, 0.0218], ["Sc", 0.9132, 0.2982, 0.4226], ["O", 0.4543, 0.1577, 0.7775], ["Sc", 0.6453, 0.3177, 0.3731], ["O", 0.656, 0.184, 0.1673], ["O", 0.3629, 0.2672, 0.5653], ["Sc", 0.4314, 0.073, 0.6225], ["O", 0.7688, 0.3818, 0.7668], ["O", 0.0578, 0.139, 0.7001], ["O", 0.2878, 0.6732, 0.3082], ["O", 0.6064, 0.6684, 0.6212], ["O", 0.9216, 0.164, 0.9313], ["O", 0.8556, 0.9153, 0.2742], ["Zr", 0.6238, 0.2376, 0.7379], ["O", 0.1541, 0.8167, 0.6246], ["O", 0.5519, 0.4101, 0.6881], ["O", 0.0379, 0.6781, 0.1876], ["Zr", 0.6273, 0.3547, 0.0478], ["Zr", 0.0349, 0.5281, 0.5602], ["Sc", 0.2845, 0.7122, 0.7293], ["O", 0.968, 0.6824, 0.9347], ["O", 0.7607, 0.7254, 0.821], ["O", 0.8783, 0.6068, 0.6317], ["O", 0.2772, 0.4243, 0.2722], ["Zr", 0.2372, 0.775, 0.4616]]}, "run_times": ["r²SCAN and HSE06 on the channel's crystal in our DFT code (4 atoms): 11 s on 16 vCPUs (Intel Xeon).", "melt, quench and vibrations of the glass with PET-MAD, 6 runs (99 atoms): 992 to 1,340 s each on 4 vCPUs (Intel Xeon).", "r²SCAN relaxation of the glass in our DFT code, 6 runs (99 atoms): 78 to 622 s each on 16 vCPUs (AMD EPYC, Intel Xeon).", "levels of the glass in our DFT code, once with HSE06 and twice with dielectric-dependent PBE0, 6 runs (99 atoms): 232 to 508 s each on 16 vCPUs (AMD EPYC, Intel Xeon).", "melt and quench of the insulator on the channel with PET-MAD, 10 runs (287 atoms): 849 to 1,214 s each on 16 vCPUs (AMD EPYC, Intel Xeon).", "r²SCAN relaxation of the stack in our DFT code, 10 runs (377 atoms): 338 to 1,812 s each on 16 vCPUs (AMD EPYC, Intel Xeon)."]}